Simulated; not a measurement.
{"formula": "ZnS2", "space_group": "Pa-3", "property": "an insulator's gap by GW with its levels iterated, and r²SCAN's screening held", "method": {"name": "evGW₀, starting from the crystal as relaxed in r²SCAN", "program": "VASP 6.6.1; our DFT code", "as_run": ["evGW₀, by VASP on top of our DFT code's G₀W₀, on the structure that r²SCAN relaxed in our DFT code, without spin–orbit coupling or phonons. The levels in G are iterated, while the orbitals and the screening stay r²SCAN's."], "by_quantity": ["band gap, least direct gap: evGW₀"], "in_general": "The quasiparticle levels are put back into the Green's function until they reproduce themselves, while the orbitals and the screening stay r²SCAN's. That suits s and p semiconductors, and fails where r²SCAN's bands are poor. Spin–orbit coupling and phonons are left out. On nine simple solids it missed measured gaps, with phonons' effect removed, by 0.1 eV on average and 0.4 at worst. Our DFT code calculates the first step and VASP the further cycles. Our own scripts extrapolate the first step in plane waves and k-points, add the cycles' change, and interpolate onto denser bands."}, "notes": ["evGW₀, by VASP on top of our DFT code's G₀W₀, on the structure that r²SCAN relaxed in our DFT code, without spin–orbit coupling or phonons. The levels in G are iterated, while the orbitals and the screening stay r²SCAN's."], "values": {"band_gap_by_evGW₀_in_eV": 2.87, "least_direct_gap_by_evGW₀_in_eV": 3.28}, "structure": {"cell": {"a": 5.949}, "sites": [["Zn", "4a", 0, 0, 0], ["S", "8c", 0.3994, 0.3994, 0.3994]], "relaxed_in": "r²SCAN", "starting_structure": "a calculated one from the Materials Project"}, "notes_on_the_results": {"notes": ["Band gap by evGW₀: 2.87 eV, indirect, from Γ to a point near k = (0.23, 0.23, 0.23). The least direct gap is 3.28 eV, at Γ. Here k is in the reciprocal axes of the conventional cell.", "Between the two edge states r²SCAN gives a gap of 1.81 eV, one step of GW from it gives 2.71 and evGW₀ gives 2.87.", "One step keeps only the share Z of the correction, 0.78 at the top and 0.78 at the bottom, and iterating the levels restores part of the rest.", "Convergence: the first step is our DFT code's, extrapolated in its k-mesh and basis, with a remainder that is fitted to higher cutoffs in small cells. What the cycles add to it is VASP's, on 16 k-points with the screening cut off at 100 eV. The numerical error is about ±0.09 eV, its largest part from the first step's extrapolations."], "on_the_method": {"caveats": ["The numerical error is about ±0.09 eV, its largest part from the first step's extrapolations."], "uncertainty_of_the_calculation": {"band gap": "0.09 eV"}}}, "run_times": {"this_calculation": ["Our DFT code, G₀W₀@r²SCAN quasiparticle energies with their ground state, 6 runs (12 atoms): from 7 s (4 k-points, 578 bands, 105 eV screening cutoff) to 49 s (4 k-points, 2,068 bands, 260 eV screening cutoff) on 4 vCPUs, summing to 2.0 min.", "Our DFT code, r²SCAN single point with band energies (12 atoms, 54 k-points, bands at 3 k-points): 3 s on 4 vCPUs (AMD EPYC)."]}}